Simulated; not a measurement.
{"formula": "BaV2TeO8", "space_group": "C2/m", "property": "electric field gradients and quadrupole couplings", "method": {"name": "r²SCAN", "program": "dft", "known_error": "In our tests on 74 crystals, 83 quadrupole couplings of various elements lay typically 10% from the measured ones, and within 25% four times in five, though small ones can be far off."}, "notes": ["The gradients are for atoms at rest. Vzz is the tensor's principal value of largest size. A coupling is the size of eQVzz/h, for the isotope's tabulated quadrupole moment Q (Stone, IAEA, INDC(NDS)-0833, 2021). A site's number counts its element's sites in the structure's order.", "Spin–orbit coupling is left out, which can move the gradients at and beside Te. In our tests it moved some heavy elements' by next to nothing, and Bi's in Bi₂Se₃ by over half.", "The remaining notes are on the crystal's structure and ground state.", "The gap in r²SCAN is typically 20 to 30% too narrow, by our tests."], "caution": "The crystal's structure or ground state is in some doubt; see the notes after the results.", "structure": {"cell": {"a": 8.724, "b": 5.764, "c": 7.901, "beta": 93.76}, "sites": [["Ba", "2a", 0, 0, 0], ["V", "4i", 0.3766, 0, 0.7177], ["Te", "2c", 0, 0, 0.5], ["O", "4i", 0.2395, 0, 0.553], ["O", "4i", 0.3037, 0, 0.9058], ["O", "8j", 0.0133, 0.2479, 0.2973]], "relaxed_in": "r²SCAN", "starting_structure": "a calculated one from the Alexandria database"}, "values": {"sites": {"Ba": {"Vzz_1e21_V_per_m2": -16.9, "asymmetry": 0.24, "isotope": "137Ba", "quadrupole_coupling_size_MHz": 96.5, "highest_NQR_line_MHz": 48.7}, "V": {"Vzz_1e21_V_per_m2": 1.83, "asymmetry": 0.79, "Vzz_axis": "at 70° to its shortest bond (to O)", "isotope": "51V", "quadrupole_coupling_size_MHz": 2.3, "highest_NQR_line_MHz": 0.46}, "Te": {"Vzz_1e21_V_per_m2": 3.16, "asymmetry": 0.21}, "O1": {"Vzz_1e21_V_per_m2": 5.9, "asymmetry": 0.02, "isotope": "17O", "quadrupole_coupling_size_MHz": 3.65, "highest_NQR_line_MHz": 1.09}, "O2": {"Vzz_1e21_V_per_m2": -0.43, "asymmetry": 0.72, "isotope": "17O", "quadrupole_coupling_size_MHz": 0.265, "highest_NQR_line_MHz": 0.073}, "O3": {"Vzz_1e21_V_per_m2": 6.28, "asymmetry": 0.27, "isotope": "17O", "quadrupole_coupling_size_MHz": 3.89, "highest_NQR_line_MHz": 1.15}}}, "ground_state": {"method": "r²SCAN", "program": "dft", "energy_above_hull_meV_per_atom": 63, "magnetic_order": "none"}, "notes_on_the_results": {"notes": ["By Löwdin's projections, V's d orbitals hold 3.28 electrons, and dxy + dx²−y² − (dxz + dyz)/2 − dz² is +0.04, with z along the axis of Vzz. These counts move charge from anions to cations, so they compare only between sites with like neighbours, and to about 0.03 electron. A positive imbalance makes Vzz more positive, but uneven p orbitals, which aren't counted, often outweigh it.", "The remaining notes are on the crystal's structure and ground state.", "Another structure of this formula, a measured one (COD 2014795) in space group P2_1/c, lies 60 meV per atom below the crystal."]}, "run_times": {"this_property": ["r²SCAN single point with electric field gradients (12 atoms, 196 k-points): 17 s on 4 vCPUs (AMD EPYC).", "r²SCAN single point (12 atoms, 196 k-points): 21 s on 4 vCPUs (AMD EPYC).", "Together these used 2.5 vCPU-minutes."]}}